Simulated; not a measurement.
{"material": "amorphous Mg₀.₇P₀.₃O₁.₄₅ on GaN", "family": "amorphous insulators on GaN and silicon carbide", "design": {"channel": "GaN", "host": "Mg", "guest": "P", "share": 0.3, "nitrogen": 0}, "what": "one cell of amorphous Mg₀.₇P₀.₃O₁.₄₅", "formula": "Mg33O68P14", "method": "Quenched from the melt with the learned potential PET-MAD, which also gave the vibrations, and relaxed with its cell in r²SCAN (our DFT code). The gap with vibrations is from one snapshot, so its difference from the gap at rest is noisy. A gap is at Γ. It passes over one filled level for every 20 anions, and up to as many empty ones that are spread over fewer than ten atoms. The optical permittivity is from r²SCAN in VASP.", "check_against_measurements": {"summary": "Barriers for holes were compared with 18 photoemission values from three groups, mostly of simple oxides on GaN. A change of insulator within one group's values was 0.63 eV off, against 1.03 eV for predicting no change, but among the metal oxides alone it was hardly better than predicting no change. Barriers for electrons failed the same check (1.6 eV off, no better than no change), and oxynitrides, the interface's own dipole and the other properties are unchecked.", "properties": {"barrier for holes": {"bar": "missed, with an error in a change of 0.63 eV, where 0.5 was allowed and predicting no change gives 1.03", "least_change_taken_as_resolved": "0.65 eV"}}, "failed": {"barrier for electrons": "an error in a change of 1.63 eV, against a bar of 0.50 and 1.60 for predicting no change"}}, "known_limit": "Against 12 measured cases on GaN and SiC, ten of this method's conduction edges were within about 0.8 eV, as often high as low. MgO's was about 3 eV too low, and that of an oxide of Al and Ti 1.5 eV too high. So a change in the barrier for electrons between insulators was no better than predicting none.", "caveats": ["By our own rule, a cell is partly crystallised if its cations' strongest Bragg peak is over half a perfect crystal's. Glassy ones have 0.15 to 0.4 of it, and some lie between.", "The hybrid's gaps of these glasses can miss those of real films by about 2 eV either way. Silica's is 9.9 eV against a measured 8.9 (Afanas'ev and Stesmans, 2000), and MgO's barriers on GaN are 2.3 eV for holes and 0.1 for electrons, against a measured 1.2 and 2.8 (Supardan and colleagues, 2019)."], "quench_ps": 14.4, "partly_crystallised": false, "density_g_cm3": 2.793, "optical_permittivity_zz": 2.482, "gap_ev": {"r2scan": 4.438, "hse06": 5.523, "dielectric_dependent_pbe0": 7.77, "dielectric_dependent_pbe0_with_vibrations": 7.577}, "cations": {"Mg": {"anions_around": 4.727, "median_bond_angstrom": 2.017}, "P": {"anions_around": 4.0, "median_bond_angstrom": 1.544}}, "largest_force_left_ev_angstrom": 0.025, "structure_from_learned_potential": {"lattice_angstrom": [[11.135, 0.0, 0.0], [0.0, 11.135, 0.0], [0.0, 0.0, 11.135]], "sites_fractional": [["O", 0.817, 0.0864, 0.9199], ["P", 0.2428, 0.7402, 0.1251], ["P", 0.9434, 0.395, 0.1783], ["O", 0.4987, 0.9402, 0.9773], ["P", 0.3877, 0.9825, 0.9108], ["O", 0.5726, 0.2811, 0.2455], ["O", 0.0376, 0.0362, 0.3557], ["Mg", 0.1286, 0.1647, 0.2663], ["O", 0.1781, 0.2682, 0.43], ["O", 0.4434, 0.4697, 0.0683], ["O", 0.1717, 0.7703, 0.4345], ["O", 0.1373, 0.3746, 0.6325], ["O", 0.8464, 0.6991, 0.0946], ["O", 0.9785, 0.6114, 0.6539], ["O", 0.5613, 0.51, 0.6948], ["Mg", 0.5228, 0.4564, 0.2375], ["P", 0.2796, 0.8351, 0.4929], ["O", 0.3725, 0.7686, 0.153], ["O", 0.5513, 0.7601, 0.7793], ["P", 0.3395, 0.3856, 0.0939], ["Mg", 0.5293, 0.2266, 0.8723], ["Mg", 0.7687, 0.5968, 0.2227], ["Mg", 0.3406, 0.9487, 0.234], ["P", 0.6049, 0.6624, 0.3791], ["Mg", 0.0614, 0.8587, 0.3243], ["O", 0.1809, 0.2291, 0.8282], ["Mg", 0.8916, 0.9311, 0.8504], ["Mg", 0.8104, 0.436, 0.4553], ["Mg", 0.6838, 0.3976, 0.7423], ["O", 0.1851, 0.6273, 0.1815], ["O", 0.9762, 0.3637, 0.4893], ["O", 0.9437, 0.884, 0.5177], ["O", 0.0641, 0.3509, 0.2287], ["O", 0.6068, 0.7113, 0.9895], ["O", 0.3046, 0.119, 0.2665], ["Mg", 0.8562, 0.0144, 0.3361], ["O", 0.3621, 0.8877, 0.3971], ["O", 0.162, 0.4926, 0.4472], ["O", 0.9028, 0.8554, 0.2478], ["P", 0.0689, 0.163, 0.7778], ["O", 0.6909, 0.3125, 0.4377], ["Mg", 0.2323, 0.602, 0.5776], ["O", 0.5118, 0.9796, 0.5929], ["O", 0.3701, 0.256, 0.056], ["Mg", 0.8393, 0.5575, 0.9547], ["O", 0.9465, 0.8904, 0.0282], ["O", 0.4319, 0.3588, 0.8061], ["O", 0.0462, 0.0555, 0.863], ["Mg", 0.9647, 0.4137, 0.6769], ["Mg", 0.2911, 0.3046, 0.6976], ["Mg", 0.6729, 0.0188, 0.9885], ["Mg", 0.3576, 0.0219, 0.6668], ["O", 0.372, 0.1883, 0.5959], ["O", 0.9932, 0.7961, 0.7899], ["O", 0.5144, 0.9749, 0.2257], ["Mg", 0.7949, 0.6316, 0.6488], ["O", 0.0897, 0.1258, 0.6501], ["Mg", 0.5585, 0.8269, 0.1333], ["Mg", 0.6957, 0.323, 0.0709], ["O", 0.7269, 0.6017, 0.4183], ["O", 0.8391, 0.0014, 0.6769], ["P", 0.8557, 0.8354, 0.1179], ["P", 0.6562, 0.7537, 0.8662], ["O", 0.2862, 0.0113, 0.0031], ["O", 0.6666, 0.4869, 0.1386], ["Mg", 0.5803, 0.5354, 0.9858], ["Mg", 0.5503, 0.1525, 0.5984], ["O", 0.3439, 0.7459, 0.5763], ["O", 0.0079, 0.5827, 0.8708], ["O", 0.6439, 0.224, 0.7304], ["O", 0.7428, 0.1422, 0.2943], ["O", 0.3308, 0.3936, 0.2332], ["P", 0.1127, 0.3697, 0.4959], ["O", 0.0868, 0.129, 0.0926], ["Mg", 0.4823, 0.1419, 0.1598], ["O", 0.3365, 0.8963, 0.8158], ["Mg", 0.1093, 0.963, 0.0305], ["O", 0.6339, 0.7139, 0.2529], ["O", 0.753, 0.8008, 0.6169], ["P", 0.0375, 0.6714, 0.764], ["O", 0.4124, 0.0968, 0.8361], ["O", 0.9661, 0.4861, 0.0758], ["O", 0.1709, 0.854, 0.1719], ["P", 0.8193, 0.9127, 0.5706], ["O", 0.218, 0.7213, 0.9893], ["Mg", 0.7968, 0.1517, 0.7628], ["O", 0.5072, 0.5671, 0.3705], ["O", 0.8034, 0.4561, 0.635], ["Mg", 0.3208, 0.7232, 0.8296], ["O", 0.5462, 0.146, 0.4171], ["Mg", 0.0697, 0.0096, 0.5287], ["O", 0.34, 0.4844, 0.654], ["O", 0.4127, 0.5767, 0.8512], ["O", 0.8749, 0.4606, 0.2785], ["O", 0.9575, 0.2505, 0.783], ["O", 0.7506, 0.6572, 0.8268], ["Mg", 0.5597, 0.8184, 0.6212], ["Mg", 0.3456, 0.1879, 0.4223], ["Mg", 0.5453, 0.9533, 0.4076], ["Mg", 0.1856, 0.4785, 0.2755], ["O", 0.2299, 0.9425, 0.5675], ["Mg", 0.1181, 0.5581, 0.0095], ["O", 0.1746, 0.666, 0.741], ["O", 0.7107, 0.4246, 0.9156], ["P", 0.6456, 0.2202, 0.3492], ["O", 0.721, 0.874, 0.8757], ["O", 0.7355, 0.902, 0.1127], ["O", 0.5716, 0.7694, 0.4568], ["P", 0.4392, 0.4877, 0.7498], ["Mg", 0.2223, 0.1854, 0.9961], ["O", 0.2212, 0.4171, 0.0324], ["O", 0.7446, 0.9717, 0.4696], ["Mg", 0.9362, 0.1641, 0.0123], ["O", 0.6007, 0.178, 0.0236], ["O", 0.8703, 0.2912, 0.1212]]}, "structure_after_r2scan": {"lattice_angstrom": [[11.18, 0.1, -0.161], [0.1, 10.984, 0.013], [-0.161, 0.013, 11.252]], "sites_fractional": [["O", 0.8159, 0.0905, 0.9188], ["P", 0.2457, 0.7387, 0.1252], ["P", 0.9451, 0.3943, 0.1777], ["O", 0.5001, 0.9423, 0.9784], ["P", 0.3878, 0.9858, 0.9102], ["O", 0.5723, 0.2789, 0.2449], ["O", 0.0358, 0.0335, 0.3576], ["Mg", 0.1262, 0.1608, 0.2696], ["O", 0.1748, 0.2663, 0.4327], ["O", 0.4405, 0.4689, 0.0678], ["O", 0.1738, 0.7634, 0.4385], ["O", 0.1354, 0.3718, 0.6328], ["O", 0.8484, 0.6993, 0.091], ["O", 0.9772, 0.6111, 0.655], ["O", 0.5535, 0.5107, 0.6924], ["Mg", 0.5255, 0.4563, 0.2355], ["P", 0.2834, 0.8339, 0.4888], ["O", 0.3764, 0.7626, 0.1482], ["O", 0.554, 0.763, 0.7757], ["P", 0.34, 0.3845, 0.0976], ["Mg", 0.5331, 0.2285, 0.8687], ["Mg", 0.7688, 0.5988, 0.2173], ["Mg", 0.3423, 0.9511, 0.2334], ["P", 0.6095, 0.6641, 0.3751], ["Mg", 0.0693, 0.8583, 0.3188], ["O", 0.1776, 0.2309, 0.835], ["Mg", 0.8898, 0.9324, 0.8503], ["Mg", 0.8114, 0.4387, 0.4533], ["Mg", 0.6819, 0.4014, 0.7398], ["O", 0.1877, 0.6262, 0.1815], ["O", 0.9749, 0.3661, 0.4879], ["O", 0.9395, 0.8892, 0.5217], ["O", 0.0673, 0.3505, 0.2288], ["O", 0.6115, 0.7115, 0.9851], ["O", 0.299, 0.117, 0.2739], ["Mg", 0.8556, 0.0062, 0.3432], ["O", 0.361, 0.8779, 0.3904], ["O", 0.1594, 0.4933, 0.4494], ["O", 0.907, 0.8502, 0.2478], ["P", 0.0702, 0.1602, 0.7812], ["O", 0.6956, 0.3148, 0.4329], ["Mg", 0.2252, 0.6099, 0.5765], ["O", 0.5041, 0.977, 0.589], ["O", 0.3707, 0.2523, 0.064], ["Mg", 0.8384, 0.5552, 0.9513], ["O", 0.9476, 0.8944, 0.0318], ["O", 0.4294, 0.3611, 0.808], ["O", 0.0444, 0.0544, 0.8673], ["Mg", 0.9643, 0.4116, 0.6745], ["Mg", 0.2886, 0.3037, 0.7027], ["Mg", 0.6748, 0.0188, 0.983], ["Mg", 0.3539, 0.0249, 0.6654], ["O", 0.3718, 0.1926, 0.5969], ["O", 0.9903, 0.7971, 0.7921], ["O", 0.5144, 0.975, 0.2269], ["Mg", 0.7958, 0.6329, 0.6494], ["O", 0.1017, 0.1152, 0.6597], ["Mg", 0.5606, 0.8301, 0.1291], ["Mg", 0.6984, 0.3226, 0.069], ["O", 0.7325, 0.6033, 0.4143], ["O", 0.8345, 0.0046, 0.6789], ["P", 0.8585, 0.8364, 0.1174], ["P", 0.6584, 0.7541, 0.8632], ["O", 0.2882, 0.0145, 0.0006], ["O", 0.6652, 0.4864, 0.137], ["Mg", 0.575, 0.5359, 0.9847], ["Mg", 0.5481, 0.1497, 0.5994], ["O", 0.3507, 0.747, 0.5768], ["O", 0.0113, 0.5806, 0.8696], ["O", 0.6418, 0.2256, 0.7289], ["O", 0.7412, 0.1366, 0.297], ["O", 0.3344, 0.397, 0.2349], ["P", 0.1109, 0.3697, 0.4971], ["O", 0.0886, 0.1247, 0.0967], ["Mg", 0.4918, 0.1404, 0.1541], ["O", 0.3361, 0.8973, 0.8166], ["Mg", 0.1142, 0.961, 0.0262], ["O", 0.6354, 0.7171, 0.2506], ["O", 0.7542, 0.801, 0.6183], ["P", 0.0365, 0.6715, 0.7649], ["O", 0.4133, 0.0995, 0.8347], ["O", 0.9645, 0.4815, 0.0718], ["O", 0.1773, 0.8559, 0.1726], ["P", 0.8155, 0.9142, 0.5741], ["O", 0.2124, 0.7234, 0.9909], ["Mg", 0.7977, 0.1564, 0.7626], ["O", 0.5134, 0.5683, 0.3662], ["O", 0.8012, 0.4557, 0.6344], ["Mg", 0.3119, 0.7242, 0.8379], ["O", 0.5488, 0.1493, 0.4199], ["Mg", 0.069, 0.0101, 0.5296], ["O", 0.3318, 0.4896, 0.6581], ["O", 0.4152, 0.5812, 0.8519], ["O", 0.8795, 0.4645, 0.2744], ["O", 0.9576, 0.2481, 0.7714], ["O", 0.7525, 0.6559, 0.8243], ["Mg", 0.5341, 0.8068, 0.6152], ["Mg", 0.3449, 0.1891, 0.4239], ["Mg", 0.5504, 0.9547, 0.4085], ["Mg", 0.1879, 0.4774, 0.2806], ["O", 0.2337, 0.945, 0.5573], ["Mg", 0.1145, 0.5564, 0.0134], ["O", 0.1721, 0.6704, 0.7404], ["O", 0.7072, 0.4243, 0.9143], ["P", 0.6466, 0.2193, 0.3499], ["O", 0.7229, 0.8748, 0.8761], ["O", 0.7384, 0.906, 0.1126], ["O", 0.576, 0.7704, 0.4539], ["P", 0.4352, 0.4906, 0.7502], ["Mg", 0.2175, 0.1921, 0.0048], ["O", 0.2196, 0.4124, 0.0343], ["O", 0.7392, 0.9736, 0.472], ["Mg", 0.9332, 0.1523, 0.0245], ["O", 0.603, 0.1789, 0.0212], ["O", 0.8717, 0.2875, 0.1257]]}, "run_times": ["r²SCAN and HSE06 on the channel's crystal in our DFT code (4 atoms): 11 s on 16 vCPUs (Intel Xeon).", "melt, quench and vibrations of the glass with PET-MAD, 6 runs (115 atoms): 2,301 to 2,423 s each on 4 vCPUs (AMD EPYC).", "r²SCAN relaxation of the glass in our DFT code, 6 runs (115 atoms): 158 to 1,501 s each on 16 vCPUs (Intel Xeon).", "levels of the glass in our DFT code, once with HSE06 and twice with dielectric-dependent PBE0, 6 runs (115 atoms): 297 to 558 s each on 16 vCPUs (Intel Xeon).", "melt and quench of the insulator on the channel with PET-MAD, 10 runs (307 atoms): 1,488 to 4,299 s each on 16 vCPUs (AMD EPYC).", "r²SCAN relaxation of the stack in our DFT code, 10 runs (397 atoms): 454 to 1,631 s each on 16 vCPUs (Intel Xeon)."]}